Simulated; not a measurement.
{"formula": "RbBa2LaTe4", "space_group": "P2/m", "property": "spin–orbit splittings at the band edges", "method": {"name": "r²SCAN with spin–orbit coupling", "program": "dft", "known_error": "In our tests on 11 semiconductors with no atom heavier than tellurium, r²SCAN's split-off energies were typically 5% under the measured ones (in Carrier and Wei, arXiv:cond-mat/0403409), while its gaps are usually too narrow, and its spin splittings have had only one test against measurement (Sakano et al., arXiv:1205.3005)."}, "notes": ["The bands, and so the gap, were made self-consistent with spin–orbit coupling, with no atom moved.", "The crystal has an inversion, which with time reversal keeps every level twofold, so no band's spins are split.", "The remaining notes are on the crystal's structure and ground state.", "The gap in r²SCAN+rVV10 is typically 20 to 30% too narrow, by our tests.", "With spin–orbit coupling a gap in r²SCAN+rVV10 is usually too narrow, so it needn't be nearer the real one than the gap without."], "values": {"r²SCAN_gap_without_the_coupling_eV": 1.3, "r²SCAN_gap_with_the_coupling_eV": 1.06, "valence_top_at": "Γ", "conduction_bottom_at": "Γ", "valence_spin_splitting_meV": 0, "valence_spin_splitting_coefficient_α_eV_Å": 0, "conduction_spin_splitting_meV": 0, "conduction_spin_splitting_coefficient_α_eV_Å": 0}, "structure": {"cell": {"a": 8.355, "b": 4.872, "c": 8.542, "beta": 108.71}, "sites": [["Rb", "1a", 0, 0, 0], ["Ba", "1e", 0.5, 0.5, 0], ["Ba", "1g", 0.5, 0, 0.5], ["La", "1f", 0, 0.5, 0.5], ["Te", "2m", 0.2338, 0, 0.73], ["Te", "2n", 0.244, 0.5, 0.2707]], "relaxed_in": "r²SCAN+rVV10", "starting_structure": "a calculated one from the Alexandria database"}, "ground_state": {"method": "r²SCAN+rVV10", "program": "dft", "energy_above_hull_meV_per_atom": 68, "magnetic_order": "none"}, "notes_on_the_results": {"notes": ["Without the coupling, the valence edge at Γ has three levels within 248 meV. With it, the second pair of levels there lies 179 meV lower than the first, and the third 812 meV lower. The closest fit to one threefold level has a split-off energy of 697 meV. That doesn't count as a value, since without the coupling another level lies 797 meV lower, and the coupling here may be strong enough to mingle the two.", "Without the coupling, the conduction edge isn't a threefold level that lies clear of the other bands, so it gets no split-off energy."]}, "run_times": {"this_property": ["r²SCAN single point, 2 runs (8 atoms): 14 s (32 k-points) and 30 s (120 k-points) on 4 vCPUs (Intel Xeon).", "r²SCAN single point with band energies (8 atoms, 32 k-points, bands at 84 k-points): 11 s on 16 vCPUs (Intel Xeon).", "r²SCAN single point with band energies (8 atoms, 32 k-points, bands at 24 k-points): 20 s on 4 vCPUs (Intel Xeon).", "r²SCAN+SOC single point with band energies (8 atoms, 32 k-points, with a search for the band edges over many further k-points): 28 s on 16 vCPUs (Intel Xeon).", "Together these used 15 vCPU-minutes."]}}